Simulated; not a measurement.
{"material": "amorphous B₀.₅Si₀.₅O₁.₀₇N₀.₄₆ on Ge", "family": "amorphous insulators on silicon, germanium and other cubic channels", "design": {"channel": "Ge", "host": "B", "guest": "Si", "share": 0.5, "nitrogen": 0.3}, "what": "one cell of amorphous B₀.₅Si₀.₅O₁.₀₇N₀.₄₆", "formula": "B25N23O53Si25", "method": "Quenched from the melt with the learned potential PET-MAD, which also gave the vibrations, and relaxed with its cell in r²SCAN (our DFT code). The gap with vibrations is from one snapshot, so its difference from the gap at rest is noisy. A gap is at Γ. It passes over one filled level for every 20 anions, and up to as many empty ones that are spread over fewer than ten atoms. The optical permittivity is from r²SCAN in VASP.", "check_against_measurements": {"summary": "This method failed its check, against internal photoemission from one group on 12 channels and photoemission from seven groups on silicon. Between channels, a change in the insulator's conduction edge over the channel's valence edge was 0.68 eV off (root mean square), where 0.5 was allowed and predicting no change gives 0.70. A change of insulator was 0.69 eV off for electrons, against 0.64, and 0.87 for holes, against 0.92. Without silica, both were about twice as far off as predicting no change. Against internal photoemission, the conduction edges of insulators other than silica lay 0.5 eV too low on silicon, on average, and 0.5 eV too high on germanium. Barriers for holes were 0.7 eV too high on average, and Al₂O₃'s and HfO₂'s on silicon 0.9 to 2.3 eV too high. Nine of the alloy channels weren't compared, SiGe among them. The channel's gap, which the barrier for electrons subtracts, is unchecked, as are the density, the permittivity and the bonds.", "properties": {}}, "caveats": ["By our own rule, a cell is partly crystallised if its cations' strongest Bragg peak is over half a perfect crystal's. Glassy ones have 0.15 to 0.4 of it, and some lie between.", "The hybrid's gaps of these glasses can miss those of real films by about 2 eV either way. Silica's is 9.9 eV against a measured 8.9 (Afanas'ev and Stesmans, 2000)."], "quench_ps": 13.8, "partly_crystallised": false, "density_g_cm3": 2.366, "optical_permittivity_zz": 2.673, "gap_ev": {"r2scan": 4.778, "hse06": 5.777, "dielectric_dependent_pbe0": 7.712, "dielectric_dependent_pbe0_with_vibrations": 7.72}, "cations": {"B": {"anions_around": 3.0, "median_bond_angstrom": 1.38}, "Si": {"anions_around": 4.0, "median_bond_angstrom": 1.656}}, "largest_force_left_ev_angstrom": 0.031, "structure_from_learned_potential": {"lattice_angstrom": [[11.486, 0.0, 0.0], [0.0, 11.486, 0.0], [0.0, 0.0, 11.486]], "sites_fractional": [["Si", 0.9999, 0.4871, 0.8734], ["O", 0.8579, 0.5699, 0.3578], ["N", 0.887, 0.3828, 0.5141], ["O", 0.0791, 0.8055, 0.8611], ["N", 0.9101, 0.8917, 0.9655], ["O", 0.506, 0.7338, 0.9272], ["O", 0.4115, 0.6339, 0.1503], ["Si", 0.111, 0.1257, 0.3037], ["N", 0.6898, 0.8201, 0.8821], ["O", 0.0548, 0.4754, 0.3728], ["O", 0.7102, 0.6008, 0.8499], ["N", 0.3666, 0.0915, 0.0324], ["N", 0.5247, 0.4799, 0.7968], ["N", 0.6476, 0.9954, 0.5208], ["B", 0.3325, 0.6416, 0.3678], ["O", 0.2195, 0.7574, 0.6769], ["Si", 0.4342, 0.8707, 0.313], ["B", 0.101, 0.7645, 0.3906], ["Si", 0.228, 0.2637, 0.4888], ["Si", 0.1099, 0.7461, 0.1615], ["O", 0.27, 0.1682, 0.8288], ["Si", 0.4353, 0.3915, 0.0564], ["Si", 0.3829, 0.1832, 0.9104], ["B", 0.5461, 0.9621, 0.4864], ["Si", 0.8586, 0.4807, 0.6306], ["Si", 0.9225, 0.6735, 0.6823], ["B", 0.4146, 0.3071, 0.6278], ["O", 0.0921, 0.8443, 0.0617], ["O", 0.1687, 0.7353, 0.4825], ["B", 0.074, 0.1525, 0.6323], ["B", 0.2186, 0.4646, 0.9747], ["B", 0.1347, 0.7472, 0.5965], ["O", 0.8464, 0.6133, 0.5766], ["O", 0.7039, 0.2211, 0.4749], ["Si", 0.9141, 0.4418, 0.3745], ["Si", 0.5165, 0.058, 0.0181], ["B", 0.8312, 0.3121, 0.9363], ["N", 0.1623, 0.0759, 0.1736], ["O", 0.4295, 0.6672, 0.7466], ["O", 0.2123, 0.6618, 0.1125], ["Si", 0.8891, 0.1388, 0.7845], ["N", 0.139, 0.8271, 0.2842], ["B", 0.8668, 0.9586, 0.0654], ["N", 0.8614, 0.3556, 0.2654], ["Si", 0.8997, 0.6925, 0.3022], ["O", 0.5356, 0.4912, 0.0667], ["B", 0.4163, 0.7263, 0.8498], ["N", 0.0408, 0.1408, 0.7536], ["O", 0.8471, 0.3177, 0.0735], ["N", 0.5424, 0.5657, 0.5947], ["Si", 0.6752, 0.466, 0.8201], ["B", 0.624, 0.2933, 0.4075], ["O", 0.4088, 0.5879, 0.4402], ["B", 0.9867, 0.5618, 0.098], ["B", 0.5809, 0.8278, 0.9376], ["N", 0.9751, 0.7916, 0.3895], ["O", 0.0263, 0.4549, 0.1361], ["O", 0.5118, 0.1216, 0.8886], ["O", 0.0465, 0.2427, 0.0603], ["Si", 0.0575, 0.1049, 0.0685], ["O", 0.4456, 0.9268, 0.4476], ["O", 0.1247, 0.2503, 0.5872], ["B", 0.0348, 0.8916, 0.3297], ["Si", 0.8229, 0.8845, 0.8436], ["O", 0.0447, 0.2453, 0.2737], ["O", 0.3156, 0.7852, 0.8754], ["O", 0.0223, 0.7545, 0.6277], ["O", 0.7201, 0.3701, 0.9102], ["B", 0.0272, 0.8465, 0.9617], ["B", 0.567, 0.2396, 0.1981], ["O", 0.6122, 0.6365, 0.1896], ["O", 0.3614, 0.9644, 0.2357], ["O", 0.7578, 0.9396, 0.1091], ["O", 0.2104, 0.9642, 0.7696], ["O", 0.9617, 0.5788, 0.9823], ["Si", 0.6595, 0.9891, 0.2008], ["O", 0.6637, 0.3114, 0.1675], ["O", 0.0602, 0.0581, 0.5589], ["B", 0.5159, 0.6199, 0.4811], ["O", 0.7759, 0.7593, 0.2822], ["Si", 0.7367, 0.0756, 0.4402], ["N", 0.5814, 0.1034, 0.1432], ["O", 0.591, 0.6871, 0.4164], ["Si", 0.2045, 0.8261, 0.7988], ["O", 0.563, 0.2354, 0.328], ["O", 0.3656, 0.3582, 0.7228], ["O", 0.9284, 0.3686, 0.8865], ["Si", 0.1571, 0.0826, 0.8245], ["N", 0.7252, 0.4346, 0.679], ["Si", 0.2968, 0.0442, 0.1456], ["O", 0.3604, 0.7528, 0.3289], ["N", 0.8746, 0.1138, 0.4802], ["B", 0.4969, 0.576, 0.7114], ["N", 0.9558, 0.5356, 0.7369], ["O", 0.8384, 0.1886, 0.9049], ["B", 0.1725, 0.4813, 0.3807], ["O", 0.2326, 0.5794, 0.3378], ["O", 0.2334, 0.3921, 0.4312], ["N", 0.3046, 0.475, 0.0607], ["O", 0.8373, 0.0058, 0.7723], ["N", 0.0263, 0.0119, 0.3576], ["O", 0.1111, 0.0499, 0.9524], ["O", 0.7355, 0.0453, 0.3055], ["O", 0.8387, 0.2209, 0.6795], ["B", 0.7398, 0.7131, 0.8321], ["B", 0.4368, 0.3918, 0.8153], ["N", 0.1448, 0.4703, 0.8918], ["Si", 0.6098, 0.432, 0.585], ["B", 0.3073, 0.592, 0.1105], ["O", 0.215, 0.1605, 0.3927], ["B", 0.7766, 0.3321, 0.1745], ["O", 0.9375, 0.0437, 0.1118], ["N", 0.419, 0.3276, 0.9227], ["N", 0.9851, 0.6634, 0.1797], ["Si", 0.9771, 0.3226, 0.1615], ["O", 0.4584, 0.291, 0.152], ["O", 0.6296, 0.4075, 0.443], ["Si", 0.8386, 0.2453, 0.5422], ["N", 0.5741, 0.8681, 0.258], ["Si", 0.639, 0.7342, 0.2883], ["B", 0.9825, 0.0545, 0.4693], ["O", 0.5426, 0.9218, 0.0009], ["N", 0.8413, 0.7559, 0.7705], ["B", 0.5209, 0.5878, 0.1332], ["O", 0.3515, 0.2428, 0.5513], ["O", 0.5314, 0.3157, 0.611]]}, "structure_after_r2scan": {"lattice_angstrom": [[11.558, -0.184, 0.052], [-0.184, 11.225, 0.106], [0.052, 0.106, 11.593]], "sites_fractional": [["Si", 0.9994, 0.4926, 0.8724], ["O", 0.8518, 0.569, 0.3557], ["N", 0.8855, 0.3853, 0.5135], ["O", 0.0756, 0.7931, 0.8645], ["N", 0.9136, 0.8894, 0.9666], ["O", 0.5001, 0.7309, 0.9256], ["O", 0.4057, 0.6269, 0.1609], ["Si", 0.1134, 0.1324, 0.3028], ["N", 0.6917, 0.8117, 0.8902], ["O", 0.0514, 0.4815, 0.3699], ["O", 0.7158, 0.5897, 0.8605], ["N", 0.3697, 0.0844, 0.0303], ["N", 0.5276, 0.4777, 0.796], ["N", 0.6628, 0.9789, 0.5151], ["B", 0.3311, 0.6492, 0.3721], ["O", 0.2102, 0.7462, 0.6778], ["Si", 0.4395, 0.8806, 0.316], ["B", 0.099, 0.7651, 0.3885], ["Si", 0.2256, 0.2689, 0.4911], ["Si", 0.111, 0.7481, 0.1608], ["O", 0.2782, 0.1603, 0.8219], ["Si", 0.4289, 0.3901, 0.0562], ["Si", 0.385, 0.178, 0.9082], ["B", 0.5572, 0.9551, 0.4874], ["Si", 0.8591, 0.4822, 0.63], ["Si", 0.9209, 0.6798, 0.6814], ["B", 0.412, 0.3085, 0.6306], ["O", 0.0975, 0.8462, 0.058], ["O", 0.1641, 0.7412, 0.4827], ["B", 0.0724, 0.1481, 0.6337], ["B", 0.2137, 0.4651, 0.9752], ["B", 0.1289, 0.7514, 0.5951], ["O", 0.8461, 0.6181, 0.5767], ["O", 0.705, 0.2156, 0.4746], ["Si", 0.9119, 0.4422, 0.3726], ["Si", 0.5197, 0.0578, 0.016], ["B", 0.8298, 0.3067, 0.9377], ["N", 0.169, 0.0854, 0.1749], ["O", 0.4333, 0.6662, 0.7426], ["O", 0.2101, 0.6599, 0.1155], ["Si", 0.8933, 0.1363, 0.7861], ["N", 0.1393, 0.83, 0.2815], ["B", 0.8719, 0.9574, 0.0646], ["N", 0.8615, 0.3543, 0.2632], ["Si", 0.896, 0.6944, 0.2979], ["O", 0.5283, 0.4958, 0.0627], ["B", 0.4146, 0.7218, 0.8456], ["N", 0.0434, 0.1353, 0.7555], ["O", 0.845, 0.3106, 0.0747], ["N", 0.5437, 0.5634, 0.5931], ["Si", 0.6751, 0.4569, 0.8212], ["B", 0.6254, 0.2885, 0.4079], ["O", 0.4013, 0.5962, 0.4498], ["B", 0.9836, 0.5666, 0.0939], ["B", 0.581, 0.8228, 0.9394], ["N", 0.9743, 0.7898, 0.3858], ["O", 0.0244, 0.4592, 0.1314], ["O", 0.5146, 0.1229, 0.8866], ["O", 0.0467, 0.2463, 0.059], ["Si", 0.0651, 0.1069, 0.0694], ["O", 0.4533, 0.9293, 0.4515], ["O", 0.1224, 0.2502, 0.5877], ["B", 0.036, 0.8936, 0.3267], ["Si", 0.8232, 0.8806, 0.8487], ["O", 0.0455, 0.2505, 0.2705], ["O", 0.3117, 0.7739, 0.8703], ["O", 0.0177, 0.77, 0.625], ["O", 0.7167, 0.3558, 0.9099], ["B", 0.0282, 0.842, 0.9625], ["B", 0.5674, 0.2414, 0.1967], ["O", 0.6074, 0.6398, 0.1872], ["O", 0.3682, 0.9821, 0.248], ["O", 0.7601, 0.9452, 0.1039], ["O", 0.2053, 0.9565, 0.7696], ["O", 0.9604, 0.585, 0.9792], ["Si", 0.6644, 0.9948, 0.1956], ["O", 0.6616, 0.3223, 0.1691], ["O", 0.0547, 0.0537, 0.5614], ["B", 0.513, 0.6202, 0.4824], ["O", 0.7749, 0.7622, 0.2777], ["Si", 0.7433, 0.0721, 0.4337], ["N", 0.585, 0.1079, 0.138], ["O", 0.5896, 0.6849, 0.4124], ["Si", 0.1996, 0.8149, 0.7989], ["O", 0.5659, 0.2304, 0.3272], ["O", 0.3638, 0.3611, 0.7235], ["O", 0.924, 0.3718, 0.8875], ["Si", 0.1595, 0.0785, 0.824], ["N", 0.7254, 0.4315, 0.6796], ["Si", 0.3027, 0.0516, 0.151], ["O", 0.3611, 0.7614, 0.3293], ["N", 0.8784, 0.1156, 0.4756], ["B", 0.5005, 0.5743, 0.7093], ["N", 0.9572, 0.5394, 0.7341], ["O", 0.8425, 0.1819, 0.9064], ["B", 0.1679, 0.4885, 0.3824], ["O", 0.2303, 0.5886, 0.3392], ["O", 0.2269, 0.4013, 0.4366], ["N", 0.2979, 0.4708, 0.0621], ["O", 0.8353, 0.0026, 0.7735], ["N", 0.029, 0.0142, 0.3583], ["O", 0.1189, 0.0541, 0.9549], ["O", 0.7412, 0.0527, 0.2985], ["O", 0.8459, 0.2179, 0.679], ["B", 0.7409, 0.7053, 0.8389], ["B", 0.4351, 0.3919, 0.8157], ["N", 0.1428, 0.4769, 0.8919], ["Si", 0.6111, 0.4286, 0.5856], ["B", 0.3019, 0.5877, 0.1159], ["O", 0.2143, 0.169, 0.3926], ["B", 0.7759, 0.3321, 0.1747], ["O", 0.9476, 0.0373, 0.115], ["N", 0.4144, 0.327, 0.9238], ["N", 0.9813, 0.6674, 0.1767], ["Si", 0.9756, 0.3228, 0.1592], ["O", 0.456, 0.2895, 0.1542], ["O", 0.6291, 0.4038, 0.4451], ["Si", 0.8394, 0.243, 0.543], ["N", 0.5764, 0.8736, 0.2576], ["Si", 0.6377, 0.7362, 0.2859], ["B", 0.9835, 0.0539, 0.4686], ["O", 0.5474, 0.9201, 0.0002], ["N", 0.8391, 0.7538, 0.773], ["B", 0.5147, 0.5879, 0.1352], ["O", 0.3478, 0.2489, 0.5516], ["O", 0.5294, 0.3103, 0.6172]]}, "run_times": ["r²SCAN and HSE06 on the channel's crystal in our DFT code (8 atoms): 44 s on 16 vCPUs (Intel Xeon).", "melt, quench and vibrations of the glass with PET-MAD, 6 runs (126 atoms): 2,983 to 3,091 s each on 4 vCPUs (AMD EPYC).", "r²SCAN relaxation of the glass in our DFT code, 6 runs (126 atoms): 103 to 476 s each on 16 vCPUs (AMD EPYC).", "levels of the glass in our DFT code, once with HSE06 and twice with dielectric-dependent PBE0, 6 runs (126 atoms): 282 to 423 s each on 16 vCPUs (AMD EPYC, Intel Xeon).", "melt and quench of the insulator on the channel with PET-MAD, 10 runs (263 atoms): 707 to 1,778 s each on 16 vCPUs (AMD EPYC, Intel Xeon).", "r²SCAN relaxation of the stack in our DFT code, 10 runs (263 atoms): 306 to 1,184 s each on 16 vCPUs (AMD EPYC, Intel Xeon)."]}